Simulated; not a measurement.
{"series": "Ions by the loss of I from MBr2I, in the gas", "what_changes": "the central atom, M", "about": "These values are gathered from the members' own records, and the series may have further members that aren't given here. A pair of members is compared in the methods that have both. The methods disagree on it if two put it in opposite orders, each by more than any stated margin, and it's otherwise too close to tell if one is within that margin. Signs are counted likewise. A percentage is null where the mean size is within the margin. Agreement between methods doesn't show that they're right.", "quantities": [{"quantity": "the threshold at 0 K of dissociative attachment, with the electron on what is lost, in eV", "methods_and_checks": ["A threshold is the least energy that an electron has to bring for the parts at rest, with no barrier or resonance calculated, and a negative one means that the step gives out energy. Single points in PySCF, in a triple-zeta basis with diffuse functions (quadruple zeta for CCSD(T)), on ωB97X-D3(BJ) structures, with a shared spin–orbit shift and, unless the value is vertical, zero-point energy. A member may never have been made. Each ion has the lowest form that any start reached. Other isomers weren't searched for, and may lie lower. Thresholds of attachment aren't checked against measurements."], "members": [{"member": "e⁻ + BBr2I → BBr2 + I⁻", "ωB97M-V": 0.46, "PBE0-D3(BJ)": 0.41, "r²SCAN-D4": 0.25, "B2GP-PLYP-D3(BJ)": 0.46, "CCSD(T)": 0.39}, {"member": "e⁻ + AlBr2I → AlBr2 + I⁻", "ωB97M-V": 0.44, "PBE0-D3(BJ)": 0.37, "r²SCAN-D4": 0.3, "B2GP-PLYP-D3(BJ)": 0.46, "CCSD(T)": 0.43}, {"member": "e⁻ + GaBr2I → GaBr2 + I⁻", "ωB97M-V": -0.18, "PBE0-D3(BJ)": -0.13, "r²SCAN-D4": -0.2, "B2GP-PLYP-D3(BJ)": -0.03, "CCSD(T)": -0.1}, {"member": "e⁻ + InBr2I → InBr2 + I⁻", "ωB97M-V": -0.4, "PBE0-D3(BJ)": -0.4, "r²SCAN-D4": -0.48, "B2GP-PLYP-D3(BJ)": -0.31, "CCSD(T)": -0.37}, {"member": "e⁻ + CBr2I → CBr2 + I⁻", "ωB97M-V": -1.28, "PBE0-D3(BJ)": -1.03, "r²SCAN-D4": -1.15, "B2GP-PLYP-D3(BJ)": -1.1, "CCSD(T)": -1.3}, {"member": "e⁻ + SiBr2I → SiBr2 + I⁻", "ωB97M-V": -1.68, "PBE0-D3(BJ)": -1.31, "r²SCAN-D4": -1.28, "B2GP-PLYP-D3(BJ)": -1.41, "CCSD(T)": -1.59}, {"member": "e⁻ + GeBr2I → GeBr2 + I⁻", "ωB97M-V": -2.16, "PBE0-D3(BJ)": -1.93, "r²SCAN-D4": -1.93, "B2GP-PLYP-D3(BJ)": -1.98, "CCSD(T)": -2.13}, {"member": "e⁻ + SnBr2I → SnBr2 + I⁻", "ωB97M-V": -2.13, "PBE0-D3(BJ)": -1.97, "r²SCAN-D4": -1.97, "B2GP-PLYP-D3(BJ)": -2.05, "CCSD(T)": -2.16}], "agreement": {"margin": 0.05, "all methods": {"on_each_member's_sign": {"agree": 7, "disagree": 0, "too_close_to_tell": 1}, "on_each_pair's_order": {"agree": 26, "disagree": 0, "too_close_to_tell": 2}}, "PBE0-D3(BJ) against ωB97M-V": {"on_each_member's_sign": {"agree": 8, "disagree": 0}, "on_each_pair's_order": {"agree": 26, "disagree": 0, "too_close_to_tell": 2}, "mean_difference": 0.117, "mean_absolute_difference_as_percent_of_the_mean_size": 13.5, "mean_absolute_difference_in_changes_between_members_as_percent_of_their_mean_size": 14.7}, "r²SCAN-D4 against ωB97M-V": {"on_each_member's_sign": {"agree": 8, "disagree": 0}, "on_each_pair's_order": {"agree": 26, "disagree": 0, "too_close_to_tell": 2}, "mean_difference": 0.0588, "mean_absolute_difference_as_percent_of_the_mean_size": 15.7, "mean_absolute_difference_in_changes_between_members_as_percent_of_their_mean_size": 19.1}, "B2GP-PLYP-D3(BJ) against ωB97M-V": {"on_each_member's_sign": {"agree": 7, "disagree": 0, "too_close_to_tell": 1}, "on_each_pair's_order": {"agree": 26, "disagree": 0, "too_close_to_tell": 2}, "mean_difference": 0.121, "mean_absolute_difference_as_percent_of_the_mean_size": 11.1, "mean_absolute_difference_in_changes_between_members_as_percent_of_their_mean_size": 8.3}, "CCSD(T) against ωB97M-V": {"on_each_member's_sign": {"agree": 8, "disagree": 0}, "on_each_pair's_order": {"agree": 26, "disagree": 0, "too_close_to_tell": 2}, "mean_difference": 0.0125, "mean_absolute_difference_as_percent_of_the_mean_size": 4.1, "mean_absolute_difference_in_changes_between_members_as_percent_of_their_mean_size": 5.1}}}, {"quantity": "the threshold at 0 K of dissociative ionisation, in eV", "methods_and_checks": ["A threshold is the least energy that an electron has to bring for the parts at rest, with no barrier or resonance calculated, and a negative one means that the step gives out energy. Single points in PySCF, in a triple-zeta basis with diffuse functions (quadruple zeta for CCSD(T)), on ωB97X-D3(BJ) structures, with a shared spin–orbit shift and, unless the value is vertical, zero-point energy. A member may never have been made. Each ion has the lowest form that any start reached. Other isomers weren't searched for, and may lie lower. The check that follows covers only the members that are marked as within it. On 16 measured thresholds of dissociative ionisation (of halomethanes, three hydrides and three carbonyls), ωB97M-V is off by a mean of 0.25 eV (2.1%), which passes the limit of 3% that was set beforehand, as do its trends."], "members": [{"member": "e⁻ + BBr2I → BBr2⁺ + I + 2 e⁻", "ωB97M-V": 10.4, "PBE0-D3(BJ)": 10.6, "r²SCAN-D4": 10.51, "B2GP-PLYP-D3(BJ)": 10.44, "CCSD(T)": 10.45}, {"member": "e⁻ + AlBr2I → AlBr2⁺ + I + 2 e⁻", "ωB97M-V": 10.85, "PBE0-D3(BJ)": 10.99, "r²SCAN-D4": 10.99, "B2GP-PLYP-D3(BJ)": 10.91, "CCSD(T)": 10.92}, {"member": "e⁻ + GaBr2I → GaBr2⁺ + I + 2 e⁻", "ωB97M-V": 10.57, "PBE0-D3(BJ)": 10.69, "r²SCAN-D4": 10.75, "B2GP-PLYP-D3(BJ)": 10.66, "CCSD(T)": 10.64}, {"member": "e⁻ + InBr2I → InBr2⁺ + I + 2 e⁻", "ωB97M-V": 10.32, "PBE0-D3(BJ)": 10.4, "r²SCAN-D4": 10.45, "B2GP-PLYP-D3(BJ)": 10.41, "CCSD(T)": 10.38}, {"member": "e⁻ + CBr2I → CBr2⁺ + I + 2 e⁻", "ωB97M-V": 10.45, "PBE0-D3(BJ)": 10.57, "r²SCAN-D4": 10.43, "B2GP-PLYP-D3(BJ)": 10.47, "CCSD(T)": 10.48}, {"member": "e⁻ + SiBr2I → SiBr2⁺ + I + 2 e⁻", "ωB97M-V": 10.52, "PBE0-D3(BJ)": 10.77, "r²SCAN-D4": 10.72, "B2GP-PLYP-D3(BJ)": 10.65, "CCSD(T)": 10.61}, {"member": "e⁻ + GeBr2I → GeBr2⁺ + I + 2 e⁻", "ωB97M-V": 10.4, "PBE0-D3(BJ)": 10.58, "r²SCAN-D4": 10.58, "B2GP-PLYP-D3(BJ)": 10.51, "CCSD(T)": 10.47}, {"member": "e⁻ + SnBr2I → SnBr2⁺ + I + 2 e⁻", "ωB97M-V": 10.27, "PBE0-D3(BJ)": 10.38, "r²SCAN-D4": 10.39, "B2GP-PLYP-D3(BJ)": 10.35, "CCSD(T)": 10.31}], "agreement": {"margin": 0.05, "all methods": {"on_each_member's_sign": {"agree": 8, "disagree": 0}, "on_each_pair's_order": {"agree": 20, "disagree": 0, "too_close_to_tell": 8}}, "PBE0-D3(BJ) against ωB97M-V": {"on_each_member's_sign": {"agree": 8, "disagree": 0}, "on_each_pair's_order": {"agree": 23, "disagree": 0, "too_close_to_tell": 5}, "mean_difference": 0.15, "mean_absolute_difference_as_percent_of_the_mean_size": 1.4, "mean_absolute_difference_in_changes_between_members_as_percent_of_their_mean_size": 32.2}, "r²SCAN-D4 against ωB97M-V": {"on_each_member's_sign": {"agree": 8, "disagree": 0}, "on_each_pair's_order": {"agree": 21, "disagree": 0, "too_close_to_tell": 7}, "mean_difference": 0.13, "mean_absolute_difference_as_percent_of_the_mean_size": 1.3, "mean_absolute_difference_in_changes_between_members_as_percent_of_their_mean_size": 36.4}, "B2GP-PLYP-D3(BJ) against ωB97M-V": {"on_each_member's_sign": {"agree": 8, "disagree": 0}, "on_each_pair's_order": {"agree": 22, "disagree": 0, "too_close_to_tell": 6}, "mean_difference": 0.0775, "mean_absolute_difference_as_percent_of_the_mean_size": 0.7, "mean_absolute_difference_in_changes_between_members_as_percent_of_their_mean_size": 21.3}, "CCSD(T) against ωB97M-V": {"on_each_member's_sign": {"agree": 8, "disagree": 0}, "on_each_pair's_order": {"agree": 23, "disagree": 0, "too_close_to_tell": 5}, "mean_difference": 0.06, "mean_absolute_difference_as_percent_of_the_mean_size": 0.6, "mean_absolute_difference_in_changes_between_members_as_percent_of_their_mean_size": 11.2}}}, {"quantity": "the threshold at 0 K of dissociative attachment, with the electron on what remains, in eV", "methods_and_checks": ["A threshold is the least energy that an electron has to bring for the parts at rest, with no barrier or resonance calculated, and a negative one means that the step gives out energy. Single points in PySCF, in a triple-zeta basis with diffuse functions (quadruple zeta for CCSD(T)), on ωB97X-D3(BJ) structures, with a shared spin–orbit shift and, unless the value is vertical, zero-point energy. A member may never have been made. Each ion has the lowest form that any start reached. Other isomers weren't searched for, and may lie lower. Thresholds of attachment aren't checked against measurements."], "members": [{"member": "e⁻ + BBr2I → BBr2⁻ + I", "ωB97M-V": 1.69, "PBE0-D3(BJ)": 1.93, "r²SCAN-D4": 1.87, "B2GP-PLYP-D3(BJ)": 1.88, "CCSD(T)": 1.62}, {"member": "e⁻ + AlBr2I → AlBr2⁻ + I", "ωB97M-V": 0.78, "PBE0-D3(BJ)": 0.96, "r²SCAN-D4": 1.07, "B2GP-PLYP-D3(BJ)": 0.98, "CCSD(T)": 0.87}, {"member": "e⁻ + GaBr2I → GaBr2⁻ + I", "ωB97M-V": -0.42, "PBE0-D3(BJ)": -0.2, "r²SCAN-D4": -0.19, "B2GP-PLYP-D3(BJ)": -0.19, "CCSD(T)": -0.32}, {"member": "e⁻ + InBr2I → InBr2⁻ + I", "ωB97M-V": -0.78, "PBE0-D3(BJ)": -0.64, "r²SCAN-D4": -0.67, "B2GP-PLYP-D3(BJ)": -0.72, "CCSD(T)": -0.8}, {"member": "e⁻ + CBr2I → CBr2⁻ + I", "ωB97M-V": -0.24, "PBE0-D3(BJ)": -0.08, "r²SCAN-D4": -0.24, "B2GP-PLYP-D3(BJ)": -0.14, "CCSD(T)": -0.28}, {"member": "e⁻ + SiBr2I → SiBr2⁻ + I", "ωB97M-V": -0.11, "PBE0-D3(BJ)": 0.12, "r²SCAN-D4": 0.14, "B2GP-PLYP-D3(BJ)": 0.08, "CCSD(T)": -0.1}, {"member": "e⁻ + GeBr2I → GeBr2⁻ + I", "ωB97M-V": -0.86, "PBE0-D3(BJ)": -0.61, "r²SCAN-D4": -0.61, "B2GP-PLYP-D3(BJ)": -0.66, "CCSD(T)": -0.83}, {"member": "e⁻ + SnBr2I → SnBr2⁻ + I", "ωB97M-V": -0.94, "PBE0-D3(BJ)": -0.73, "r²SCAN-D4": -0.74, "B2GP-PLYP-D3(BJ)": -0.81, "CCSD(T)": -0.95}], "agreement": {"margin": 0.05, "all methods": {"on_each_member's_sign": {"agree": 7, "disagree": 1}, "on_each_pair's_order": {"agree": 26, "disagree": 1, "too_close_to_tell": 1}}, "PBE0-D3(BJ) against ωB97M-V": {"on_each_member's_sign": {"agree": 7, "disagree": 1}, "on_each_pair's_order": {"agree": 27, "disagree": 0, "too_close_to_tell": 1}, "mean_difference": 0.204, "mean_absolute_difference_as_percent_of_the_mean_size": 28.0, "mean_absolute_difference_in_changes_between_members_as_percent_of_their_mean_size": 4.6}, "r²SCAN-D4 against ωB97M-V": {"on_each_member's_sign": {"agree": 7, "disagree": 1}, "on_each_pair's_order": {"agree": 26, "disagree": 1, "too_close_to_tell": 1}, "mean_difference": 0.189, "mean_absolute_difference_as_percent_of_the_mean_size": 25.9, "mean_absolute_difference_in_changes_between_members_as_percent_of_their_mean_size": 10.3}, "B2GP-PLYP-D3(BJ) against ωB97M-V": {"on_each_member's_sign": {"agree": 7, "disagree": 1}, "on_each_pair's_order": {"agree": 26, "disagree": 1, "too_close_to_tell": 1}, "mean_difference": 0.162, "mean_absolute_difference_as_percent_of_the_mean_size": 22.3, "mean_absolute_difference_in_changes_between_members_as_percent_of_their_mean_size": 6.6}, "CCSD(T) against ωB97M-V": {"on_each_member's_sign": {"agree": 8, "disagree": 0}, "on_each_pair's_order": {"agree": 26, "disagree": 0, "too_close_to_tell": 2}, "mean_difference": 0.0113, "mean_absolute_difference_as_percent_of_the_mean_size": 6.4, "mean_absolute_difference_in_changes_between_members_as_percent_of_their_mean_size": 7.0}}}]}